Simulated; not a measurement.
{"formula": "BiMgO(PO4)", "space_group": "P2_1/c", "property": "refractive index and optical absorption", "method": {"name": "r²SCAN by independent particles, moved to HSE06's gap, without excitons, local fields, phonons or spin–orbit coupling", "program": "dft", "known_error": "In our tests on 54 crystals with direct gaps over 1.2 eV, it missed the refractive index measured below the gap by 3% on average, while Abbe numbers were about a quarter too high, and absorption near the edge was often only half the measured."}, "notes": ["If p, d or f levels of Bi form a band edge, spin–orbit coupling mixes them, which can brighten a weak or forbidden transition, though not one that parity forbids.", "The onsets share the error of HSE06's gap. In our tests on 56 compounds of Tl, Pb or Bi, HSE06 without spin–orbit coupling missed the measured gap by 0.5 eV on average, and was usually too wide.", "The remaining notes are on the crystal's structure and ground state.", "With spin–orbit coupling a gap in r²SCAN is usually too narrow, so it needn't be nearer the real one than the gap without."], "caution": "Some of these results are doubtful; see the notes after them.", "structure": {"cell": {"a": 5.245, "b": 11.228, "c": 7.515, "beta": 113.67}, "sites": [["Bi", "4e", 0.0754, 0.0977, 0.1897], ["Mg", "4e", 0.4426, 0.084, 0.8141], ["P", "4e", 0.199, 0.6515, 0.9781], ["O", "4e", 0.1185, 0.1711, 0.6142], ["O", "4e", 0.2389, 0.025, 0.9846], ["O", "4e", 0.28, 0.5793, 0.1669], ["O", "4e", 0.2958, 0.5827, 0.838], ["O", "4e", 0.3304, 0.7233, 0.5178]], "relaxed_in": "r²SCAN", "starting_structure": "a guess, made by putting other elements into another crystal's structure, and relaxing or resizing it with learned potentials"}, "values": {"refractive_index_at_long_wavelengths": 1.87, "electronic_permittivity": 3.5, "refractive_index_at_589_nm": 1.9, "refractive_index_at_589_nm_by_polarisation": {"at 43° from c": 1.87, "at 19° from a": 1.92, "along b": 1.92}, "birefringence_at_long_wavelengths": 0.049, "birefringence_at_589_nm": 0.052, "abbe_number": 37, "onset_of_direct_absorption_at_1_per_μm_eV": 5.57, "onset_above_band_gap_eV": 0.2, "onset_of_direct_absorption_at_10_per_μm_eV": 5.79, "direct_absorption_at_589_nm_per_μm": 0, "efficiency_of_an_ideal_solar_cell_0.5_μm_thick_by_direct_absorption_percent": 0.0}, "ground_state": {"method": "r²SCAN", "program": "dft", "energy_above_hull_meV_per_atom": 0, "magnetic_order": "none"}, "notes_on_the_results": {"notes": ["Every transition is moved up by 0.86 eV, which makes the least direct gap 5.48 eV, as in HSE06. The band gap in HSE06 is 5.36 eV, and without phonons nothing is absorbed between the two.", "The transition across r²SCAN's least direct gap, at Γ, is forbidden or nearly so: its Kane energy 2|p|²/m is under 0.01 eV. The first transition at that point whose mean Kane energy is 1 eV or more lies 0.09 eV higher.", "The polarisations' onsets lie close together: their spread, from where one reaches 1 per μm to where all do, is 0.07 eV.", "Up to 12 eV, the mean ε₂, smoothed by 0.1 eV, has peaks of 3.4 at 6.6 eV and 5.7 at 7.7 eV.", "Spin–orbit coupling, which is left out, narrows the least direct gap by 0.65 eV, and may move the onsets by as much.", "The remaining notes are on the crystal's structure and ground state.", "Without spin–orbit coupling, a wide gap in r²SCAN of an oxide of Bi is typically within about 10% of the measured edge of absorption."]}, "run_times": {"this_property": ["HSE06 single point with band energies (32 atoms, 12 k-points, bands at 11 k-points): 50 s on 16 vCPUs (AMD EPYC).", "r²SCAN single point with independent-particle optics, 2 runs (32 atoms, 48 k-points): 18 s (1 k-point for the optics, 58 empty bands) and 4.2 min (90 empty bands, k·p interpolation between the k-points) on 16 vCPUs (AMD EPYC).", "Together these used 85 vCPU-minutes."]}}